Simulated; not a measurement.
{"formula": "V3GaN", "space_group": "Cmcm", "property": "phonon-limited electrical resistivity", "method": {"name": "An attempt at harmonic phonons and their coupling to the electrons by linear response in r²SCAN, without spin–orbit coupling, and then at the Boltzmann equation, whose result our own script scales to the converged plasma energy", "program": "dft", "known_error": "In our tests it gave 0.35 to 1.6 times the measured resistivities of 37 compounds, and typically 0.85 times."}, "notes": ["Spin fluctuations are left out, and if they are strong here they would add to the resistivity."], "caution": "Some of these results are doubtful; see the notes after them.", "structure": {"cell": {"a": 2.972, "b": 10.167, "c": 7.836}, "sites": [["V", "4c", 0, 0.0326, 0.25], ["V", "8f", 0, 0.3737, 0.0464], ["Ga", "4c", 0, 0.741, 0.25], ["N", "4a", 0, 0, 0]], "relaxed_in": "r²SCAN", "starting_structure": "a calculated one from the Materials Project"}, "values": {"resistivity_300K_microohm_cm": null}, "ground_state": {"method": "r²SCAN", "program": "dft", "energy_above_hull_meV_per_atom": 4, "magnetic_order": "antiferromagnetic", "kind_of_order_is_decided_in_this_method": false}, "notes_on_the_results": {"notes": ["No value is given. The ground state has moments, which a run in PBEsol didn't keep, and this calculation is of the crystal without them.", "The run's numbers follow all the same. They may be far off.", "The DFT code relaxed the crystal again in r²SCAN, where its volume is 0.7% smaller. Linear response gave its harmonic phonons and their coupling to the electrons, on a mesh that stands for a supercell 12 Å wide. The electrons' smearing of 0.4 eV, with which the phonons were calculated, can hide a weak charge-density wave. For the sums over the Fermi surface, the phonons and their coupling were interpolated onto a much denser mesh.", "By the Boltzmann equation, phonons give a perfect crystal 64.9 μΩ cm at 300 K, as the inverse of its mean conductivity. It is 81.1 along a, 70.7 along b and 50.5 along c.", "Carriers, in r²SCAN: a plasma energy of 3.46 eV, 0.65 states per eV per atom at the Fermi level, and a root mean square speed of 0.29 × 10⁶ m/s. The plasma energy is a root mean square over directions. It is 3.02 along a, 3.26 along b and 4.02 along c.", "Scattering: λ = 0.71, and λ_tr = 0.72 with each collision counted by how much it turns the current. Half of λ_tr comes from phonons under 22.4 meV. The lifetime, by Drude's formula, is 6.31 fs.", "In μΩ cm, the resistivity is 1207 λ_tr over the square of the plasma energy in eV, times 0.91 for how fully 300 K excites the phonons, and times 0.98 for the rest: the current favours the states that scatter least, and the bands change within kT of the Fermi level. With only the temperature and the phonons' excitation changed, as in Ziman's formula, it rises by 0.390% per K at 300 K, and falls to 8.45 μΩ cm at 77 K, where that formula errs high. Half of the resistivity at 77 K comes from phonons under 13.3 meV.", "The mean free path, weighted by the current, is 2.19 nm. That is so short that a real crystal's resistivity would begin to saturate, below this value. A square wire 8 nm wide along c, the best of three directions at right angles, would have 57.1 μΩ cm, if its walls scatter every electron diffusely. Wires in other directions may differ: in our two tests on cubic metals, they gave up to 7% more in NiAl, and about twice as much in ReO₃.", "By Drude's formula, the resistivity is scaled from the plasma energy on the Fermi surface's mesh to the converged one. The mean free path isn't scaled, and its change with the mesh isn't given. With an eighth of the points on the mesh for the Fermi surface, the resistivity comes out within 1%, and the wire's differs by under 1%. The full mesh's density of states is within 3% of the converged one. The phonons' own mesh wasn't refined. At q = (0, 0, 0.5), q = (0, 1, 0.5) and q = (0.5, 0.5, 0) in the reciprocal axes of the cell that is given, where a distortion would double the primitive cell, the phonons are merely interpolated, so an instability there could be missed.", "The remaining notes are on the crystal's structure and ground state.", "The magnetic order is undecided, since the lowest states are too close to rank with confidence. DFT often gives a metal weak moments that the real one lacks, so this one's may not be real."]}, "run_times": {"this_property": ["r²SCAN single point, 2 runs (10 atoms): 8 s (96 k-points) and 21 s (800 k-points) on 4 vCPUs (Intel Xeon).", "r²SCAN relaxation (10 atoms, 320 k-points, 6 steps): 9 s on 16 vCPUs (Intel Xeon).", "r²SCAN DFPT electron–phonon coupling with its ground state, Boltzmann resistivity and Eliashberg equations (10 atoms, 324 k-points, 12-point q-mesh, 6,144-point fine k- and q-mesh): 6.6 h on 60 vCPUs (Intel Xeon).", "Together these used 393 vCPU-hours."]}}